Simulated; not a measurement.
{"formula": "NiF2", "space_group": "P4_2/mnm", "property": "band gap", "method": {"name": "HSE06, without phonons or spin–orbit coupling", "program": "dft", "known_error": "In our tests on 44 magnetic insulators of 3d metals, HSE06 missed the measured gap, mostly an edge of absorption, by 0.7 eV on average, and was usually too wide."}, "notes": ["Excitations within a partly filled d shell can absorb light far below this gap.", "The remaining notes are on the crystal's structure and ground state.", "r²SCAN+U can choose the wrong magnetic order, or give one to a crystal that really has none."], "values": {"band_gap_eV": 5.98, "gap_type": "direct", "valence_top_at": "M", "conduction_bottom_at": "M", "least_direct_gap_eV": 5.98, "sizes_of_the_largest_moments_within_atomic_spheres_μB": {"Ni": 1.76}}, "measured": ["Measured: band gap 9.0 eV.", "Measured: ordered moment 2 μB (rutile, for Ni).", "Measured: ordered moment 1.99 μB (rutile, powder, for Ni, neutron diffraction)."], "structure": {"cell": {"a": 4.66, "c": 3.084}, "sites": [["Ni", "2a", 0, 0, 0], ["F", "4f", 0.3035, 0.3035, 0]], "relaxed_in": "r²SCAN+U (U = 2.4 eV on Ni)", "starting_structure": "a measured one from the Crystallography Open Database"}, "ground_state": {"method": "r²SCAN+U", "program": "dft", "energy_above_hull_meV_per_atom": 0, "band_gap_eV": 4.77, "magnetic_order": "antiferromagnetic"}, "run_times": {"this_property": ["HSE06 single point with band energies (6 atoms, 64 k-points, bands at 3 k-points, spin-polarised): 16 s on 16 vCPUs (AMD EPYC)."]}}